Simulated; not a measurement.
{"step": "SiH* → H* + Si*", "covered_by": "O*, 12 in the cell, or 11.8 a nm²", "face": "Ru(0001)", "about": "Part of a network of reactions for the thermal atomic layer deposition of Ru on itself. The slab was cut from the crystal at rev-vdW-DF2's lattice (a = 2.711, c = 4.276 Å), and is 6.4 Å thick, with its lowest 50% of atoms held. In rev-vdW-DF2's tests of this slab with Cl, CO and an adatom, a finer k-mesh than the energies' moved an energy of adsorption by up to 0.01 eV (0.5%), a wider cell (where the site was the same) by 0.01 eV (0.6%), and more held layers by 0.07 eV (3.3%), where the percentages are of those energies' mean size.", "method": "Plane-wave PAW DFT in our DFT code. rev-vdW-DF2 made the structures and vibrations, from starts that learned potentials proposed, and r²SCAN+rVV10, optB88-vdW and RPBE are single points on those structures. optB88-vdW is close kin to rev-vdW-DF2, so their agreement shows little. RPBE has no dispersion, so it binds large fragments too weakly, to the slab and to each other. A star marks what is adsorbed. Energies are electronic, with no zero-point energy unless they say so. PET-MAD ran with D3 dispersion. The slab is Ru64, with its lowest 32 atoms held, in a cell of 1.02 nm² by 22.5 Å, with a dipole correction. Its k-mesh is 2×2 shifted for structures and 3×3 shifted for energies, which are extrapolated from a Gaussian smearing of 0.2 eV. Each energy had a search for lower electronic states. rev-vdW-DF2's also tested for a magnet, and the other methods have spin only where it found one. In a bond or a structure the slab's atoms are marked (s) and the layer's (l), and z is from the slab's highest atom under the layer alone. Atoms count as bonded within 1.22 times the sum of their covalent radii plus 0.1 Å, and hollows of different stacking aren't told apart. Wavenumbers are with the slab held still, so by the reduced mass the stretch of a bond to one of its atoms is too low, by up to about half where that atom is much the lighter. The layer is held still too, so the stretch of a heavy atom's bond to one of its light atoms can be several times too low. The layer's copies are spectators, and whatever the equation names is added to them. Every structure has that same count, which stay whole on the slab but are arranged anew, and its energy is taken against the layer alone, as its own search arranged it, which needn't be the lowest way. What is added can squeeze the spectators into the rest of a small cell, which can cost more than on a wide face at this coverage. Only a metal atom that is added, bare or in a complex, may bond to spectators, and not if one of its ligands is their like. Any other bond to one counts as another species, and so as another step. Whether such a layer would form, or last at a process's temperature, isn't tested here. Each reactant and product is at its lowest found, in a cell of its own with the whole layer.", "the_layer_alone_in_rev-vdW-DF2": {"copies_by_their_bonds": {"O to 3 Ru": 12}}, "search": "The learned potential PET-MAD began 18 scans and 40 guesses with the bonds half made, tried tops in 64 further arrangements of the spectators, and refined the lowest. DFT tried 3 of its lowest paths, and a lower one may exist. Moves between sites, of the spectators too, are taken to be faster than the step.", "known_errors": ["Against 15 barriers of small molecules on Ru, Rh, Ir and NiAl, derived from measurements (three are those of functionals that match molecular beams, one of them RPBE), the mean absolute error was 0.41 eV (46% of the mean size) in rev-vdW-DF2, 0.50 (55%) in r²SCAN+rVV10, 0.35 (39%) in optB88-vdW and 0.16 (18%) in RPBE. On average rev-vdW-DF2 put the 7 from the gas 0.56 eV (77%) too low, the 5 splittings on the surface 0.29 eV (31%) too low and the 3 recombinations 0.28 eV (22%) too high. In rev-vdW-DF2, 29 differences between them of over 0.2 eV (0.87 on average) were 58% off, and 86% had the right sign. So rev-vdW-DF2 missed our pass mark (0.2 eV and 25%, with differences under 50% off and 85% right in sign). RPBE met it. Trends between faces are barely tested. No measured case had a halogen, a precursor or a large ligand, or was on Mo or a silicide.", "That check is of clean faces. Among spectators only two values were checked, water's binding among O on Ru and CO's barrier to burning among O on Rh (with 0.44 of a layer, against the measured 0.5), and the mean absolute error was 0.18 eV (20% of the mean size) in rev-vdW-DF2, 0.33 (37%) in r²SCAN+rVV10, 0.18 (21%) in optB88-vdW and 0.27 (30%) in RPBE. These are too few for a pass.", "A lower arrangement may exist. A fragment that is no step's reactant has seldom had such a start.", "Of 161 random states and tops on covered faces, a search twice as long from another seed found one lower by over 0.1 eV for 29 (18%), by 1.12 eV at most, and only a higher one for 25. It found one for 1 of the 2 that had none.", "In 14 random cases with no spin in the narrower cells, VASP's r²SCAN+rVV10 gave the saddles' heights over their two ends within 0.008 eV of this program's on average (1.0% of their mean size), and 0.04 eV at worst."], "outcome": "The top is a saddle that was converged on DFT's forces, with a negative curvature along its mode. DFT relaxations from its two sides gave the structures before and after it. Those could stop at 0.05 eV/Å, so either may be a shelf and no true minimum.", "top_above_the_reactants_eV": {"covered": {"rev-vdW-DF2": 0.61, "r²SCAN+rVV10": 0.69, "optB88-vdW": 0.64, "RPBE": 0.71, "range": "0.10 eV, 15% of their mean size (0.08 eV without RPBE)"}, "clean": {"rev-vdW-DF2": 0.1, "r²SCAN+rVV10": 0.11, "optB88-vdW": 0.14, "RPBE": 0.19}}, "top_above_the_products_eV": {"covered": {"rev-vdW-DF2": 0.22, "r²SCAN+rVV10": 0.19, "optB88-vdW": 0.21, "RPBE": 0.22, "range": "0.03 eV, 14% of their mean size (0.03 eV without RPBE)"}, "clean": {"rev-vdW-DF2": 0.34, "r²SCAN+rVV10": 0.36, "optB88-vdW": 0.32, "RPBE": 0.3}}, "reaction_energy_eV": {"covered": {"rev-vdW-DF2": 0.39, "r²SCAN+rVV10": 0.49, "optB88-vdW": 0.42, "RPBE": 0.49, "range": "0.10 eV, 22% of their mean size (0.10 eV without RPBE)", "signs": "agree"}, "clean": {"rev-vdW-DF2": -0.24, "r²SCAN+rVV10": -0.25, "optB88-vdW": -0.18, "RPBE": -0.11}}, "rise_of_the_top_from_the_clean_face_eV": {"rev-vdW-DF2": 1.5, "r²SCAN+rVV10": 1.6, "optB88-vdW": 1.49, "RPBE": 1.62, "range": "0.13 eV, 8% of their mean size (0.11 eV without RPBE)", "signs": "agree"}, "rates": {"about": "By transition-state theory, at kT/h over the highest in free energy of the top and the two sides, with no tunnelling, diffusion or count of equivalent paths. Where two fragments meet, a constant is per site, and is to be multiplied by both coverages. The adsorbate's atoms vibrate harmonically on a rigid slab, with imaginary modes and those under 50 cm⁻¹ raised to that, which understates the entropy of what is loosely bound. They leave out the layer's own vibrations and the entropy of its arrangements.", "°C": [200, 300, 400], "forward": {"rev-vdW-DF2_zero_point_change_to_the_top_eV": -0.07, "rev-vdW-DF2_prefactor_over_the_top_at_300_°C_per_s": "1.7e+13", "log10_rate_constant_per_s": {"rev-vdW-DF2": [7.5, 8.5, 9.3], "r²SCAN+rVV10": [6.6, 7.8, 8.7], "optB88-vdW": [7.1, 8.3, 9.0], "RPBE": [6.3, 7.6, 8.5], "range": [1.2, 0.9, 0.8], "range_without_RPBE": [0.9, 0.7, 0.6]}}, "backward": {"rev-vdW-DF2_zero_point_change_to_the_top_eV": -0.04, "rev-vdW-DF2_prefactor_over_the_top_at_300_°C_per_s": "1.4e+13", "log10_rate_constant_per_s": {"rev-vdW-DF2": [11.2, 11.6, 11.9], "r²SCAN+rVV10": [11.4, 11.8, 12.0], "optB88-vdW": [11.2, 11.6, 11.9], "RPBE": [11.2, 11.6, 11.8], "range": [0.2, 0.2, 0.2], "range_without_RPBE": [0.2, 0.2, 0.1]}}}, "in_rev-vdW-DF2": {"apart": {"SiH*": "Si to 3 Ru", "H*": "H to 3 Ru", "Si*": "Si to 3 Ru"}, "along_the_path": {"before": {"eV_against_the_top_on_the_structures_mesh": -0.21, "parting_Si1–H2_Å": 1.74, "bonded": "Si to 3 Ru; H to 1 Ru"}, "top": {"eV_against_the_top_on_the_structures_mesh": 0.0, "parting_Si1–H2_Å": 2.46, "bonded": "Si to 3 Ru; H to 1 Ru"}, "after": {"eV_against_the_top_on_the_structures_mesh": -0.09, "parting_Si1–H2_Å": 2.97, "bonded": "Si to 3 Ru; H to 3 Ru"}}, "at_the_top": {"bonds_to_the_slab_Å": {"Si1–Ru(s)": [2.42, 2.48, 2.48], "H2–Ru(s)": [1.68]}, "bader_charge_e": 0.46, "bader_charges_e": {"Si1": 0.58, "H2": -0.12}, "work_function_eV": {"the_layer_alone": 6.48, "with_it": 6.23}, "wavenumbers_cm-1": "497i 148 170 320 437 1686", "to_the_nearest_spectators_Å": ["H2–O(l) 2.68", "H2–O(l) 2.69", "H2–O(l) 3.17"], "structure_Å": "Si1 0.00 0.00 1.88; H2 0.00 -2.38 1.23; Ru(s) 1.29 0.91 -0.04; Ru(s) 0.00 -1.37 -0.12; Ru(s) -1.29 0.91 -0.03; O(l) -2.63 -2.91 1.23; O(l) 2.63 -2.92 1.23; O(l) 1.35 -5.25 1.21"}}, "run_times": ["a search for a fragment's layers with the learned potential PET-MAD (82 atoms): 707 s on 16 vCPUs (AMD EPYC).", "anneals by molecular dynamics, and relaxations with a learned potential, and not DFT (76 atoms): 113 s on one shared H100.", "relaxations with a learned potential, and not DFT (76 atoms): 1 s on one shared H100.", "rev-vdW-DF2 relaxation of a slab in our DFT code, 4 runs (76 atoms): 34 to 38 s each on 16 vCPUs (AMD EPYC).", "rev-vdW-DF2 single point on a slab in our DFT code, with a search for lower electronic states, 3 runs (76 to 78 atoms): 17 to 420 s each on 16 vCPUs (AMD EPYC, Intel Xeon).", "a search for a fragment's poses with the learned potential PET-MAD (66 atoms): 82 s on 16 vCPUs (AMD EPYC).", "a search for a step's saddles with the learned potential PET-MAD, 2 runs (66 to 78 atoms): 411 to 1,024 s each on 16 vCPUs (AMD EPYC, Intel Xeon).", "a search for a fragment's poses among spectators with the learned potential PET-MAD (78 atoms): 114 s on 16 vCPUs (AMD EPYC).", "rev-vdW-DF2 search for a saddle and its ends in our DFT code, with the learned potential PET-MAD choosing the steps (78 atoms): 721 s on 16 vCPUs (AMD EPYC).", "r²SCAN+rVV10 single point on a slab in our DFT code, with a search for lower electronic states, 2 runs (76 to 78 atoms): 132 to 738 s each on 16 vCPUs (AMD EPYC, Intel Xeon).", "optB88-vdW single point on a slab in our DFT code, with a search for lower electronic states, 2 runs (76 to 78 atoms): 44 to 91 s each on 16 vCPUs (AMD EPYC, Intel Xeon).", "RPBE single point on a slab in our DFT code, with a search for lower electronic states, 2 runs (76 to 78 atoms): 33 to 56 s each on 16 vCPUs (AMD EPYC, Intel Xeon).", "rev-vdW-DF2 force constants of an adsorbate by finite differences in our DFT code (78 atoms): 232 s on 16 vCPUs (Intel Xeon)."]}